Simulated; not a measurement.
{"subject": "Diffusion of one Pt adatom on Zn(0001)", "series": ["Adatoms on Zn(0001), in which the adatom changes", "Pt adatoms on metals' close-packed faces, in which the substrate's metal changes"], "substrate": "The cell has Zn₆₄ and one adatom, in 10.38 × 10.38 Å at 60°, and is 22.8 Å high. It was cut from the hcp crystal (a = 2.594 Å in r²SCAN+rVV10, and r²SCAN+rVV10's c/a of 1.881), with close-packed rows along x, and its lowest 32 atoms are held. The clean slab was relaxed in each semilocal method, also from one random shake, which found nothing lower by over 0.02 eV. No other reconstruction was tried, whatever the real face does.", "method": {"r²SCAN+rVV10": "Plane-wave PAW in the DFT code, with a cutoff of 570 eV (the middle of a smooth one), 3 × 3 k-points centred on Γ, Gaussian smearing of 0.15 eV extrapolated to zero, and a dipole correction. Sites and saddles were run without spin, unless a test of each found a lower magnetic state. Each site and saddle is converged to 0.03 eV/Å on DFT's own forces, and each saddle's DFT curvature along its path is negative or nearly zero, unless a doubt says otherwise. Forces had an SCF tolerance of 1e-6 eV an atom, which is looser than the default. Each energy had the default, and the program's search for lower electronic states.", "PBEsol": "Converged in the same way at its own lattice constant (+0.1%), with a cutoff of 420 eV. Its points began at r²SCAN+rVV10's, and it had no search of its own for other sites or paths.", "RPBE": "Converged in the same way at its own lattice constant (+3.2%), with a cutoff of 420 eV. r²SCAN+rVV10's points didn't give its barriers, so it had a search of its own, from those paths.", "search": "The learned potential PET-MAD-S v1.6.0 and then PET-OMAD-S v1.0.0, corrected to this case's 30 r²SCAN+rVV10 points, proposed the structures. From 6 unlike places it found 1 site and traced 2 paths between sites, and 2 exchanges with one surface atom, of which DFT followed the lowest if it came within about 0.6 eV of the hops. Every energy here is DFT's, but which sites a saddle joins, and the stability of each point in other directions, rest on that corrected potential.", "left_out": "The energies have no zero-point or thermal part, and no spin–orbit coupling. The cell is neutral, and the surface has no defects but those named."}, "known_errors": ["Against 87 measured barriers on flat faces, mostly of metals, r²SCAN+rVV10's median error is 26% (0.08 eV), more often too high than too low, which misses our mark of 20%. Between cases that share an adatom or a substrate and differ by over 0.1 eV, it has the right order in 169 of 186 pairs, with a mean error of 47% of the mean difference. The measurements have errors too, and those of different laboratories sometimes differ severalfold. On the 67 that all three have, the median errors are 25% in r²SCAN+rVV10, 26% in PBEsol and 19% in RPBE.", "Against 26 measured adsorption energies of metal atoms, nearly all on metals, r²SCAN+rVV10's median error is 26% (0.53 eV; always guessing the measured median gives 15%), and it binds too strongly in 21. That misses our mark of 10%.", "A harder search from other starts, begun on another potential, was made for 24 random cases of this sort. It changed none of 31 barriers by over 0.03 eV, and 2 more had a value in only one of the searches. Rearranged structures are only met by chance, and it met one over 0.1 eV below the usual search's lowest in 1 of those cases. In one its lowest site was 1.6 eV (20%) higher.", "In 15 random cases on flat metals, two more layers with a finer k-mesh and more vacuum changed barriers by a mean of 0.01 eV (2% of their mean size) and at most 0.03 eV, and adsorption energies by a mean of 0.04 eV (1% or less of their mean size) and at most 0.14 eV. In 1 case the larger cell gave no barrier. In one more the two cells' lowest sites were unlike structures, 2.8 eV apart.", "In 11 random cases on flat metals, a wider cell changed barriers by a mean of 0.01 eV (3% of their mean size) and at most 0.07 eV, and adsorption energies by a mean of 0.04 eV (1% of their mean size) and at most 0.11 eV. In one more the two cells' lowest sites were unlike structures, 1.1 eV apart."], "meanings": "An adsorption energy is from the clean slab and the free atom, and is negative where the atom binds. A barrier for hopping is the highest saddle on the lowest route that was found from the adatom's lowest site to a copy of it, less that site's energy. A structure counts as rearranged, and not as a site, if an atom of the slab has left its place, or if the adatom lies over 2 Å below where it would touch the slab from above (by covalent radii). In an exchange the adatom takes a surface atom's place, and that atom becomes the adatom. Its barrier also counts from the lowest site.", "doubts": ["Some of these results are doubtful; see the notes after them."], "energies_eV": {"barrier for hopping, in the easiest direction": {"r²SCAN+rVV10": 0.016, "PBEsol": 0.027, "RPBE": 0.166}, "barrier for exchange with a surface atom": {"r²SCAN+rVV10": 0.537, "PBEsol": 0.497}, "adsorption energy": {"r²SCAN+rVV10": -4.708, "PBEsol": -5.029, "RPBE": -4.147}, "energy after an exchange, from the adatom's lowest site": {"r²SCAN+rVV10": -1.97}, "adsorption energy in the rearranged structure": {"r²SCAN+rVV10": -6.678}}, "not_found": ["RPBE has no barrier for exchange with a surface atom, as it didn't converge on a saddle at the top of the path."], "agreement_between_methods": ["The barrier for hopping spans 0.150 eV among these 3 methods, or 215% of their mean size.", "The adsorption energy spans 0.882 eV among these 3 methods, or 19% of their mean size.", "Of the easiest hop and exchange, the easiest hop is lower in r²SCAN+rVV10 and PBEsol.", "They agree on the sign of each energy that more than one of them gives."], "rates_per_second": {"about": "At 25, 100, 250 and 400 °C, for crossing one copy of that saddle from the site that its barrier counts from, by transition-state theory with no tunnelling or recrossing. The prefactors haven't been checked against measurements, and an error of 0.1 eV in a barrier changes a rate 49-fold at 25 °C and 5.6-fold at 400 °C.", "hopping, in the easiest direction": {"prefactor": "6.2e12, 7.8e12, 1.1e13, 1.4e13 (assumed to be kT/h, so these rates may be tenfold off or more)", "note": "The barrier is under 3 kT from 25 °C in r²SCAN+rVV10 and PBEsol, and from 400 °C in RPBE. The motion is then no longer by separate hops, and the rate is only a scale.", "r²SCAN+rVV10": "3.3e12, 4.7e12, 7.6e12, 1.1e13", "PBEsol": "2.2e12, 3.4e12, 6.0e12, 8.8e12", "RPBE": "9.7e9, 4.5e10, 2.7e11, 8.0e11", "fastest_over_slowest": "3.4e2, 1.1e2, 28, 13"}, "exchange with a surface atom": {"prefactor": "6.2e12, 7.8e12, 1.1e13, 1.4e13 (assumed to be kT/h, so these rates may be tenfold off or more)", "r²SCAN+rVV10": "5.2e3, 4.3e5, 7.3e7, 1.3e9", "PBEsol": "2.5e4, 1.5e6, 1.8e8, 2.7e9", "fastest_over_slowest": "4.7, 3.5, 2.4, 2"}}, "routes_in_r²SCAN+rVV10": {"barrier for hopping, in the easiest direction": "Routes of this height span the whole plane. On the corrected potential one of them has 2 moves, of 1.4 and 1.2 Å, and advances by (-2.6, 0.0) Å.", "barrier for exchange with a surface atom": "On the corrected potential the Zn atom that is pushed out ends 1.3 Å from where the adatom was."}, "sites_and_saddles_in_r²SCAN+rVV10": {"lowest site": {"place": "a bridge", "nearest_neighbours_A": "2 Zn at 2.38, 1 Zn at 2.53, 1 Zn at 2.58", "height_over_the_clean_slab's_outermost_atom_A": 1.62, "most_displaced_atom_of_the_slab": "Zn, by 0.41 Å", "adatom's_Bader_charge_e": -0.76, "adatom's_Hirshfeld_moment_muB": 0.0, "change_in_the_work_function_eV": 0.1, "atoms_around_the_adatom_A": "Pt 0.00 0.00 0.00; Zn 0.80 -1.29 -1.84; Zn -0.72 1.34 -1.83; Zn -1.92 -1.11 -1.21; Zn 1.95 1.13 -1.27; Zn -0.63 -3.39 -1.64; Zn -3.25 1.16 -1.65; Zn 3.34 -1.11 -1.66; Zn 0.71 3.45 -1.65; Zn -0.60 -0.35 -4.01"}, "saddle of the hop": {"energy_over_the_lowest_site_eV": 0.016, "place": "0.4 Å from a bridge", "nearest_neighbours_A": "1 Zn at 2.35, 1 Zn at 2.40, 1 Zn at 2.52, 1 Zn at 2.59", "height_over_the_clean_slab's_outermost_atom_A": 1.54, "most_displaced_atom_of_the_slab": "Zn, by 0.57 Å", "adatom's_Bader_charge_e": -0.77, "adatom's_Hirshfeld_moment_muB": 0.0, "change_in_the_work_function_eV": 0.09, "adatom's_rough_share_of_the_motion_along_the_path": 0.31, "atoms_around_the_adatom_A": "Pt 0.00 0.00 0.00; Zn 0.63 -0.92 -2.07; Zn -0.92 1.74 -1.36; Zn -2.15 -0.71 -1.11; Zn 1.75 1.51 -1.17; Zn -0.81 -2.98 -1.47; Zn 3.12 -0.72 -1.50; Zn 1.81 -3.02 -1.52; Zn -0.81 0.04 -4.01; Zn -3.45 1.54 -1.57; Zn 0.51 3.82 -1.57"}, "saddle of the exchange": {"energy_over_the_lowest_site_eV": 0.537, "nearest_neighbours_A": "1 Zn at 2.33, 1 Zn at 2.41, 1 Zn at 2.42, 1 Zn at 2.72", "height_over_the_clean_slab's_outermost_atom_A": 1.38, "most_displaced_atom_of_the_slab": "Zn, by 1.74 Å, with its neighbours 1 Pt at 2.33, 1 Zn at 2.41, 1 Zn at 2.43 Å", "adatom's_Bader_charge_e": -0.79, "adatom's_Hirshfeld_moment_muB": 0.0, "change_in_the_work_function_eV": 0.25, "adatom's_rough_share_of_the_motion_along_the_path": 0.36, "atoms_around_the_adatom_A": "Pt 0.00 0.00 0.00; Zn -0.13 -2.33 0.01; Zn 1.31 1.10 -1.69; Zn -1.46 1.09 -1.60; Zn 2.23 -1.23 -0.95; Zn -2.42 -1.24 -1.03; Zn -0.09 3.27 -1.35; Zn 1.20 -0.54 -3.80; Zn -1.37 -0.53 -3.76; Zn 1.25 -3.61 -1.54; Zn 3.81 0.91 -1.42; Zn -1.43 -3.61 -1.56"}, "end of the exchange": {"energy_over_the_lowest_site_eV": -1.97, "nearest_neighbours_A": "1 Zn at 2.47, 6 Zn at 2.61, 2 Zn at 2.70, 1 Zn at 2.71", "height_over_the_clean_slab's_outermost_atom_A": -0.11, "most_displaced_atom_of_the_slab": "Zn, by 2.35 Å, with its neighbours 1 Pt at 2.47 Å", "place": "in the place of the atom that it pushed out", "adatom's_Bader_charge_e": -1.13, "adatom's_Hirshfeld_moment_muB": 0.0, "change_in_the_work_function_eV": 0.17, "atoms_around_the_adatom_A": "Pt 0.00 0.00 0.00; Zn 0.00 0.00 2.47; Zn -1.30 2.26 0.13; Zn -1.31 -2.25 0.13; Zn 1.30 2.26 0.13; Zn -2.61 -0.01 0.13; Zn 1.31 -2.25 0.13; Zn 2.61 -0.01 0.13; Zn -1.31 0.76 -2.24; Zn 1.31 0.76 -2.24; Zn 0.00 -1.51 -2.24; Zn 0.00 2.99 -2.37; Zn -2.59 -1.50 -2.37; Zn 2.59 -1.50 -2.37"}, "rearranged structure": {"energy_over_the_lowest_site_eV": -1.97, "nearest_neighbours_A": "1 Zn at 2.47, 6 Zn at 2.61, 2 Zn at 2.70, 1 Zn at 2.71", "height_over_the_clean_slab's_outermost_atom_A": -0.11, "most_displaced_atom_of_the_slab": "Zn, by 3.48 Å, with its neighbours 1 Pt at 2.47 Å", "adatom's_Bader_charge_e": -1.13, "adatom's_Hirshfeld_moment_muB": 0.0, "change_in_the_work_function_eV": 0.17, "atoms_around_the_adatom_A": "Pt 0.00 0.00 0.00; Zn 0.03 0.03 2.47; Zn -1.31 -2.25 0.13; Zn -2.61 -0.01 0.13; Zn 1.30 2.26 0.12; Zn -1.29 2.26 0.13; Zn 1.31 -2.25 0.13; Zn 2.61 -0.01 0.12; Zn 0.00 -1.51 -2.24; Zn -1.31 0.76 -2.24; Zn 1.31 0.76 -2.24; Zn -2.59 -1.49 -2.36; Zn 2.59 -1.50 -2.37; Zn 0.00 2.99 -2.37"}}, "in_the_other_searches": {"RPBE": {"lowest site": {"nearest_neighbours_A": "1 Zn at 2.34, 1 Zn at 2.68, 1 Zn at 2.69, 1 Zn at 2.72, 1 Zn at 2.73, 2 Zn at 2.77", "size_of_the_adatom's_moment_muB": 0.0}, "saddle of the easiest hop": {"place": "0.4 Å from a bridge", "nearest_neighbours_A": "1 Zn at 2.42, 1 Zn at 2.44, 1 Zn at 2.57, 1 Zn at 2.63", "size_of_the_adatom's_moment_muB": 0.0}}}, "clean_surface": {"work_function_eV": {"r²SCAN+rVV10": 3.97, "PBEsol": 3.94, "RPBE": 3.68}, "top_layer's_d_band_centre_from_the_Fermi_level_eV": {"r²SCAN+rVV10": {"Zn": -7.55}}}, "free_atom": {"moment_muB": {"r²SCAN+rVV10": 2.0, "PBEsol": 2.0, "RPBE": 2.0}, "has_fractional_occupations_in": ["PBEsol"]}, "notes_on_the_results": {"doubts": ["The search met a structure in which the atom has gone beneath the surface, or displaced or reacted with its atoms, and which is 1.97 eV lower in r²SCAN+rVV10 and 1.60 eV lower in RPBE. So any barriers are those of a metastable adatom, and the barrier to that structure, which wasn't calculated, may be lower."]}, "run_times": ["r²SCAN+rVV10 relaxation of a bulk metal in the DFT code (2 atoms): 10 s on 8 vCPUs (AMD EPYC).", "r²SCAN+rVV10 relaxation of a clean slab (64 atoms): 138 s on 16 vCPUs (AMD EPYC).", "search for sites and paths on the learned potential PET-MAD-S v1.6.0 (65 atoms): 133 s on 8 vCPUs (AMD EPYC).", "r²SCAN+rVV10 single points that steer the search in the DFT code, 5 runs (65 atoms): 13 to 21 s each on one H100.", "search for sites and paths on the learned potential PET-OMAD-S v1.0.0, corrected to the DFT points so far, 4 runs (65 atoms): 268 to 432 s each on 8 vCPUs (AMD EPYC, Intel Xeon).", "r²SCAN+rVV10 points that settle a minimum, and its search for lower states, in the DFT code, 4 runs (65 atoms): 27 to 45 s each on one H100.", "r²SCAN+rVV10 points that settle a saddle, and its search for lower states, in the DFT code, 3 runs (65 atoms): 34 to 40 s each on one H100.", "r²SCAN+rVV10 single point of a clean slab, with the search for lower states, in the DFT code (64 atoms): 18 s on one H100.", "r²SCAN+rVV10 states of a free atom in the DFT code (1 atoms): 323 s on 8 vCPUs (AMD EPYC).", "PBEsol relaxation of a bulk metal in the DFT code (2 atoms): 8 s on 8 vCPUs (AMD EPYC).", "PBEsol relaxation of a clean slab, 2 runs (64 atoms): 14 to 156 s each on 16 vCPUs (AMD EPYC).", "PBEsol single point of a clean slab, with the search for lower states, in the DFT code (64 atoms): 84 s on 16 vCPUs (AMD EPYC).", "PBEsol states of a free atom in the DFT code (1 atoms): 16 s on 8 vCPUs (AMD EPYC).", "PBEsol points that settle a minimum, and its search for lower states, in the DFT code, 2 runs (65 atoms): 20 to 35 s each on one H100.", "PBEsol points that settle a saddle, and its search for lower states, in the DFT code, 2 runs (65 atoms): 22 to 28 s each on one H100.", "RPBE relaxation of a bulk metal in the DFT code (2 atoms): 8 s on 8 vCPUs (AMD EPYC).", "RPBE relaxation of a clean slab, 2 runs (64 atoms): 20 to 102 s each on 16 vCPUs (AMD EPYC, Intel Xeon).", "RPBE single point of a clean slab, with the search for lower states, in the DFT code (64 atoms): 134 s on 16 vCPUs (Intel Xeon).", "RPBE states of a free atom in the DFT code (1 atoms): 24 s on 8 vCPUs (AMD EPYC).", "RPBE points that settle a minimum, and its search for lower states, in the DFT code, 4 runs (65 atoms): 29 to 31 s each on one H100.", "RPBE points that settle a saddle, and its search for lower states, in the DFT code, 7 runs (65 atoms): 27 to 38 s each on one H100.", "search for sites and paths on the learned potential PET-OMat-S v1.0.0, corrected to the DFT points so far, 7 runs (65 atoms): 198 to 698 s each on 8 vCPUs (AMD EPYC, Intel Xeon).", "RPBE single points that steer the search in the DFT code, 5 runs (65 atoms): 9 to 14 s each on one H100."]}